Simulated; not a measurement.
{"formula": "Ba2TmCu3O6", "space_group": "P4/mmm", "property": "surface energy and band edges", "of": {"face": "(0 0 1)", "terminations": ["Ba, with O at 0.52 Å beneath it as cut", "Cu, with 2 O at 0.17 Å beneath it as cut"]}, "method": {"name": "r²SCAN on a slab", "program": "our DFT code"}, "notes": ["The cut breaks 27.3 Ba–O (2.94 Å) bonds per nm², besides 6.8 Cu–O (2.58 Å) contacts, for the two new faces together.", "The slab's two sides differ, so its energy and stress are their means, and any pair of numbers is in the order of the terminations.", "The slab is bare and stoichiometric. A learned potential (PET-OMat) chose its cut.", "The remaining notes are on the crystal's structure and ground state.", "Tm is calculated as trivalent, with its 4f electrons held in the core, so their moment and levels are left out. Its PAW file is pslibrary's, regenerated with an added f projector that was set by agreement with VASP.", "Tm's empty 4f level may really lie below the conduction band, and narrow the gap.", "r²SCAN can choose the wrong magnetic order, or give one to a crystal that really has none."], "caution": "Some of these results are doubtful; see the notes after them.", "structure": {"cell": {"a": 3.826, "c": 11.885}, "sites": [["Ba", "2g", 0, 0, 0.3048], ["Tm", "1a", 0, 0, 0], ["Cu", "1d", 0.5, 0.5, 0.5], ["Cu", "2h", 0.5, 0.5, 0.1313], ["O", "2h", 0.5, 0.5, 0.3487], ["O", "4i", 0, 0.5, 0.1171]], "relaxed_in": "r²SCAN", "starting_structure": "a calculated one from the Open Quantum Materials Database", "slab": {"atoms": 48, "thickness_A": 23.8, "surface_cell": {"a": 5.41, "b": 5.41, "gamma": 90.0}}}, "values": {"mean_surface_energy_J_per_m2": null, "ionisation_energy_eV": null, "electron_affinity_eV": null}, "ground_state": {"method": "r²SCAN", "program": "our DFT code", "energy_above_hull_meV_per_atom": 0, "magnetic_order_without_4f_moments": "antiferromagnetic"}, "notes_on_the_results": {"notes": ["As cut, the slab seems to have an electric field inside, from a polar cut or from charge that passes between its sides, and it wasn't relaxed. Another termination of this face needn't have one. Such a field tilts a slab's levels, and makes its energy depend on its thickness. So its figures are unreliable, and none is given as a value.", "The remaining notes are on the crystal's structure and ground state.", "Without a U, the gap in r²SCAN of a compound with moments on an open d shell can be several times too narrow."], "on_the_method": {"known_error": "None applies, since it gives no value."}}, "run_times": {"this_property": ["The learned potential PET-OMat, first guess at the structure, which DFT may not use (24 atoms): 11 s on 4 vCPUs (AMD EPYC).", "The learned potential PET-OMat, screening and relaxations of candidate slabs, 5 runs: from 83 s (at most 96 atoms, 1 face) to 7.9 min (at most 193 atoms, 4 faces) on 16 vCPUs (AMD EPYC), summing to 19 min.", "Our DFT code, r²SCAN relaxation in a fixed cell, 11 runs (spin-polarised, cell with vacuum): from 3.2 min (72 atoms, 15 k-points, 5 steps) to 22 min (120 atoms, 15 k-points, 9 steps) on 16 vCPUs, summing to 2.3 h.", "Our DFT code, r²SCAN relaxation in a fixed cell (144 atoms, 15 k-points, spin-polarised, cell with vacuum, 5 steps): 8.4 min on 32 vCPUs (Intel Xeon).", "Our DFT code, r²SCAN single point, 20 runs (spin-polarised): from 23 s (24 atoms, 108 k-points) to 48 min (144 atoms, 32 k-points, cell with vacuum) on 16 vCPUs, summing to 3.6 h.", "Our DFT code, r²SCAN single point, 2 runs (144 atoms, 32 k-points, spin-polarised, cell with vacuum): 10 to 16 min each on 32 vCPUs.", "Our DFT code, r²SCAN single point with band energies (144 atoms, 32 k-points, bands at 15 k-points, spin-polarised, cell with vacuum): 34 min on 16 vCPUs (Intel Xeon).", "Our DFT code, r²SCAN single point with band energies, 2 runs (24 atoms, bands at 1 k-point, spin-polarised): 16 s (18 k-points) and 31 s (64 k-points) on 4 vCPUs (AMD EPYC).", "Our DFT code, HSE06 single point (24 atoms, 18 k-points, spin-polarised): 2.6 min on 16 vCPUs (Intel Xeon).", "Our DFT code, HSE06 single point, with its SCF unconverged, 4 runs (spin-polarised, cell with vacuum): from 28 min (72 atoms, 9 k-points) to 68 min (96 atoms, 9 k-points) on 32 vCPUs (Intel Xeon), summing to 3.0 h.", "Our DFT code, HSE06 single point, out of memory, 3 runs (96 atoms, spin-polarised, cell with vacuum): from 61 s to 77 s (both of those: 6 k-points) on 16 vCPUs (Intel Xeon), summing to 3.5 min.", "Our DFT code, HSE06 single point, unfinished (72 atoms, 9 k-points, spin-polarised, cell with vacuum): 5.0 h on 32 vCPUs (Intel Xeon).", "Together these used 384 vCPU-hours.", "These runs were for 5 cuts of its faces together."]}}